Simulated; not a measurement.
{"step": "Ge–H + H₂O → Ge–OH + H₂", "site": "a dangling bond on Ge, backed by three Ge", "place": "1.5 Å into the Ge from interface 2, Ge(001) under GeO₂", "stack": "GeO₂ on Ge(001)", "series": ["a molecule that takes the H off one passivated site (at H101, a dangling bond on Ge, backed by three Ge) in a stack of GeO₂ on Ge(001), by the molecule", "the step X–H + H₂O → X–OH + H₂ (X is the site's own atom), at the dangling bonds in a stack of GeO₂ on Ge(001)"], "model": "The clean cell has 193 atoms and is 11.4 × 11.4 Å in the plane. It repeats 18 Å of Ge and 11 Å of amorphous GeO₂, with no vacuum. In the plane the Ge has r²SCAN's lattice constant (a = 5.677 Å). The film is one small, fully bonded network of about 3.6 g/cm³, which stands in for the glass. The channel's atoms with one, two and three bonds to O number 4, 4 and 0 at interface 1, and 1, 4 and 3 at interface 2. The cell is one of 48 networks that were annealed by switching bonds under a model of springs, with six H atoms on chosen sorts of site. The learned potential PET-MAD relaxed the lowest, and r²SCAN chose among eight for a low energy, a clean gap, a small field in the channel and a usual density. The cell was aged until 47 anneals and pushes with PET-MAD proposed nothing that r²SCAN put 0.01 eV lower. r²SCAN then relaxed its atoms and its period. A real interface has many local structures, and this is only one.", "method": "Plane-wave PAW DFT in our DFT code, with waves that fade out about a cutoff of 510 eV and end at 561, the one k-point (¼, ¼, ¼) and 0.01 eV of Gaussian smearing. A model of springs sketched routes for this step, with its possible partners and the sides from which they meet. A learned potential followed those, and proposed 4 routes. The meta-GGA r²SCAN took a single point at each one's top, and relaxed the ends of each, with all atoms free in a fixed lattice. It ran a climbing-image nudged elastic band of five inner images on 1 of them. The screened hybrid HSE06 then relaxed that route's ends and band again. The values in the double range-separated hybrid HISS are single points on HSE06's structures. The values in r²SCAN+rVV10 and the GGA RPBE are single points on r²SCAN's structures. The periodic images of each stage's fitted dipole are removed by this study's own model of layered dielectrics. Every functional's start, top and end were solved with a search for lower electronic states. This is one step at one site of one model, and another mechanism can be lower. The energies have no vibrations, tunnelling or temperature.", "known_errors": "Against 10 measured activation energies of H₂'s reaction with dangling bonds and of the H's loss, with zero-point terms, HSE06 was 0.35 eV off on average (16% of their size). That missed our marks, but beat predicting no change between like cases. The others' mean misses were: HISS 0.36 eV (17%), r²SCAN 0.39 eV (18%). At the Si and Ge of a channel, its barriers counted from H₂ in the gas were on average 0.33 eV too low (21%), and its energies to free an H atom 0.48 eV too high (18%). Some of the measured barriers count from H₂ dissolved in the oxide, which could move that first error by 0.1 eV (6%) either way. Those are all in Si, SiGe, SiC or SiO₂, and no other material's, passivant's or step's energy was checked. In 162 cases drawn at random, a wider search from another seed found a top over 0.1 eV lower in r²SCAN for 11, by up to 1.05 eV (65% of its barrier). In 124 cases, VASP's r²SCAN barrier on the same structures differed by 0.01 eV on average (0.9%).", "notes": ["In r²SCAN another route's end, with the products placed otherwise, lies 0.25 eV under this one's, so the barrier from there is that much higher."], "conventions": "The reaction energy is the end's less the start's. Each is this route's own local minimum, with the reactants or the products side by side, and their lowest form can lie well under it. Atoms keep their numbers in the clean stack, but for added ones and the site's own H, which follow those, and z runs across the layers. Each near atom is given in one periodic image, so a bond may cross the cell's edge. An IAO charge is an atom's charge in our DFT code's intrinsic atomic orbitals.", "bonds_in_HSE06": {"broken": ["Ge6–H194", "O195–H197"], "formed": ["Ge6–O195", "H194–H197"]}, "barrier_eV": {"HSE06": 1.93, "HISS": 2.18, "r²SCAN": 1.86, "r²SCAN+rVV10": 1.85, "RPBE": 1.68}, "reverse_barrier_eV": {"HSE06": 1.51, "HISS": 1.76, "r²SCAN": 1.51, "r²SCAN+rVV10": 1.5, "RPBE": 1.25}, "reaction_energy_eV": {"HSE06": 0.42, "HISS": 0.41, "r²SCAN": 0.35, "r²SCAN+rVV10": 0.35, "RPBE": 0.43}, "eV over the neutral passivated site alone and H₂O in the gas": {"start": {"HSE06": 0.04, "HISS": 0.01, "r²SCAN": -0.2, "r²SCAN+rVV10": -0.41, "RPBE": 0.41}, "top": {"HSE06": 1.98, "HISS": 2.18, "r²SCAN": 1.66, "r²SCAN+rVV10": 1.43, "RPBE": 2.1}, "end": {"HSE06": 0.47, "HISS": 0.42, "r²SCAN": 0.15, "r²SCAN+rVV10": -0.07, "RPBE": 0.85}}, "agreement_of_the_functionals": {"spread_of_the_barrier": "0.50 eV, or 26% of HSE06's barrier", "all_give_the_reaction_energy_one_sign": true}, "paths": {"HSE06": {"distance_along_it_angstrom": [0.0, 1.47, 2.98, 4.32, 5.87, 7.61, 8.66], "uncorrected_energy_eV": [0.0, 0.25, 1.5, 1.94, 0.75, 0.42, 0.42], "lengths_angstrom": {"Ge6–H194": [1.53, 1.53, 1.59, 1.85, 2.96, 3.55, 2.95], "Ge6–O195": [3.28, 2.75, 1.96, 1.85, 1.81, 1.79, 1.79], "H194–H197": [2.29, 2.19, 2.05, 1.06, 0.74, 0.74, 0.74], "O195–H197": [0.97, 0.98, 1.45, 2.26, 2.34, 2.41, 3.13]}}, "r²SCAN": {"distance_along_it_angstrom": [0.0, 1.52, 3.04, 4.28, 5.82, 7.33, 8.44], "uncorrected_energy_eV": [0.0, 0.29, 1.56, 1.86, 0.69, 0.37, 0.35], "lengths_angstrom": {"Ge6–H194": [1.53, 1.54, 1.6, 1.83, 2.92, 3.52, 2.95], "Ge6–O195": [3.28, 2.72, 1.95, 1.86, 1.82, 1.8, 1.8], "H194–H197": [2.28, 2.2, 1.97, 1.06, 0.74, 0.74, 0.74], "O195–H197": [0.98, 0.99, 1.55, 2.28, 2.41, 2.41, 3.12]}}}, "hydrogen's_vibrations_in_r²SCAN": {"moving_atoms_with_all_others_held": ["H194", "H197"], "harmonic_modes_per_cm": {"start": [573, 644, 769, 1244, 2109, 3349], "top": ["625i", 690, 946, 1310, 1438, 1490], "end": [230, 365, 391, 446, 495, 4401]}, "zero_point_energy_to_add_eV": {"barrier": {"H": -0.175, "D": -0.124}, "reverse_barrier": {"H": -0.028, "D": -0.02}, "reaction_energy": {"H": -0.146, "D": -0.104}}}, "rates": {"about": "Estimates as (kT/h) exp(−barrier/kT), with any zero-point term above, and with no entropy or tunnelling. They are for atoms that already lie as at that end, so the supply of a reactant isn't in them. A barrier under 0.15 eV has none, nor has a path with no top between its ends, or an end that is held or that lies over a dip. The isotope ratio is from the harmonic partition functions of the modes above. An error of 0.1 eV is a factor of 18 at 125 °C, and of 6 at 400 °C.", "forward at 125 °C": {"log10_per_second": {"HSE06": -9.3, "HISS": -12.5, "r²SCAN": -8.4, "r²SCAN+rVV10": -8.3, "RPBE": -6.1}, "spread_in_decades": 6.4, "rate_over_that_with_D_for_every_moving_H": 5.1}, "forward at 400 °C": {"log10_per_second": {"HSE06": 0.0, "HISS": -1.9, "r²SCAN": 0.5, "r²SCAN+rVV10": 0.6, "RPBE": 1.9}, "spread_in_decades": 3.8, "rate_over_that_with_D_for_every_moving_H": 2.8}, "reverse at 125 °C": {"log10_per_second": {"HSE06": -5.8, "HISS": -9.0, "r²SCAN": -5.8, "r²SCAN+rVV10": -5.7, "RPBE": -2.5}, "spread_in_decades": 6.5, "rate_over_that_with_D_for_every_moving_H": 2.5}, "reverse at 400 °C": {"log10_per_second": {"HSE06": 2.1, "HISS": 0.2, "r²SCAN": 2.1, "r²SCAN+rVV10": 2.1, "RPBE": 4.0}, "spread_in_decades": 3.8, "rate_over_that_with_D_for_every_moving_H": 2.3}}, "electrons_in_HSE06": {"gap of Ge, eV": 0.67, "start": {"iao_charges": {"H194": -0.04, "O195": -0.8, "H196": 0.4, "H197": 0.37, "Ge6": -0.01}}, "top": {"iao_charges": {"H194": -0.22, "O195": -0.81, "H196": 0.38, "H197": 0.28, "Ge6": 0.39}}, "end": {"iao_charges": {"H194": -0.01, "O195": -0.81, "H196": 0.37, "H197": 0.02, "Ge6": 0.38}}}, "ends_in_HSE06": {"start": [{"atom": "H194", "bonds_angstrom": {"Ge6": 1.528}}, {"atom": "O195", "bonds_angstrom": {"H196": 0.961, "H197": 0.973}, "bond_angles_degrees": [105.6]}, {"atom": "H196", "bonds_angstrom": {"O195": 0.961}}, {"atom": "H197", "bonds_angstrom": {"O195": 0.973}}, {"atom": "Ge6", "bonds_angstrom": {"H194": 1.528, "Ge16": 2.416, "Ge100": 2.423, "Ge9": 2.434}, "bond_angles_degrees": [100.3, 107.7, 107.8, 108.2, 111.4, 119.6]}], "end": [{"atom": "H194", "bonds_angstrom": {"H197": 0.743}}, {"atom": "O195", "bonds_angstrom": {"H196": 0.981, "Ge6": 1.791}, "bond_angles_degrees": [109.1]}, {"atom": "H196", "bonds_angstrom": {"O195": 0.981}}, {"atom": "H197", "bonds_angstrom": {"H194": 0.743}}, {"atom": "Ge6", "bonds_angstrom": {"O195": 1.791, "Ge16": 2.411, "Ge9": 2.429, "Ge100": 2.439}, "bond_angles_degrees": [100.3, 102.6, 108.0, 109.1, 114.0, 120.7]}]}, "near_atoms_in_HSE06_angstrom": {"start": {"H197": [1.81, -1.3, -0.03], "H194": [0.49, -0.38, 1.6], "O168": [0.91, -0.21, -0.9], "O195": [2.47, -1.72, 0.55], "Ge6": [-0.42, -1.51, 2.08], "Ge128": [1.96, 1.22, -0.64], "Ge116": [0.04, -1.13, -2.12], "H196": [3.02, -2.25, -0.03], "O149": [-0.73, -2.45, -1.26], "O178": [0.8, 2.39, -1.2], "Ge100": [-1.73, -2.26, 0.19], "O176": [-2.95, -1.12, -0.36], "O153": [-1.16, -0.27, -3.05], "O174": [-2.0, 2.36, 1.36], "Ge3": [2.76, 1.56, 1.82], "O140": [1.25, -1.88, -3.11], "O191": [-2.42, 2.1, -2.08], "O163": [3.3, 1.16, -1.79], "Ge16": [-1.88, -0.29, 3.57], "Ge7": [-3.14, 1.25, 2.2], "Ge111": [-4.14, -0.09, 0.41], "Ge11": [0.94, 2.51, 3.22], "Ge110": [-1.93, 1.23, -3.52], "Ge9": [0.96, -3.11, 3.29], "O160": [-2.48, -3.82, 0.51], "O173": [-4.72, 1.09, -0.75], "Ge113": [-4.04, 2.48, -1.54], "Ge12": [3.67, -0.27, 3.25], "O161": [4.21, -3.34, 1.53], "O179": [2.12, -4.84, 0.52], "O180": [3.05, -3.82, -1.92], "Ge1": [2.77, -4.25, 2.04], "Ge2": [5.07, -1.88, 2.09], "O184": [-5.56, -1.1, 0.68], "Ge120": [2.94, -5.27, -0.95]}, "top, those over 0.1 Å from the start": {"H197": [0.0, 0.0, 0.0], "H194": [-0.62, 0.05, 0.85], "O168": [0.71, -0.08, -0.93], "O195": [1.41, -0.91, 1.51], "Ge6": [-0.31, -1.45, 1.9], "H196": [1.99, -1.65, 1.29], "O178": [0.99, 2.48, -1.2], "O176": [-3.05, -1.24, -0.36], "O174": [-2.04, 2.46, 1.32], "O140": [1.3, -1.81, -3.05], "O163": [3.28, 0.99, -1.83], "Ge16": [-1.76, -0.27, 3.49], "Ge9": [0.86, -3.15, 3.31], "O160": [-2.48, -3.92, 0.47], "Ge12": [3.7, -0.23, 3.36], "O161": [3.82, -2.95, 1.46], "O184": [-5.62, -0.98, 0.73]}, "end, those over 0.1 Å from the start": {"H197": [-1.4, 0.65, -0.43], "H194": [-0.98, 0.54, 0.18], "O168": [1.26, -0.35, -0.93], "O195": [0.72, -0.42, 1.62], "Ge6": [-0.51, -1.59, 2.17], "Ge128": [2.1, 1.21, -0.65], "Ge116": [0.15, -1.15, -2.06], "H196": [0.93, -0.59, 0.67], "O149": [-0.72, -2.38, -1.16], "O178": [0.81, 2.29, -1.17], "O176": [-3.18, -1.33, -0.3], "O153": [-1.05, -0.2, -2.9], "O174": [-2.12, 2.46, 1.41], "O140": [1.16, -2.0, -3.16], "O163": [3.42, 1.27, -1.8], "Ge110": [-1.84, 1.26, -3.47], "Ge9": [0.89, -3.18, 3.35], "O160": [-2.43, -3.91, 0.52], "O161": [3.87, -3.03, 1.41], "O180": [3.06, -3.91, -1.98], "Ge2": [4.97, -1.81, 2.09], "O184": [-5.73, -0.89, 0.72]}}, "run_times": ["r²SCAN relaxation in our DFT code (193 atoms): 119 s on 16 vCPUs (AMD EPYC).", "r²SCAN single point with a search for lower states in our DFT code, 4 runs (193 to 196 atoms): 159 to 352 s each on 16 vCPUs (AMD EPYC, Intel Xeon).", "sketches of the reaction's routes from a model of springs: 4 s on 2 vCPUs (AMD EPYC).", "searches for saddles and their ends with a learned potential, and not DFT (196 atoms): 161 s on one shared H100.", "r²SCAN single point in our DFT code, 4 runs (196 atoms): 69 to 143 s each on 16 vCPUs (AMD EPYC 9755, Intel Xeon).", "r²SCAN relaxation of a reaction's end in our DFT code, 8 runs (196 atoms): 137 to 469 s each on 16 vCPUs (AMD EPYC, AMD EPYC 9755, Intel Xeon).", "r²SCAN elastic band in our DFT code (196 atoms): 1,780 s on 32 vCPUs (Intel Xeon).", "HSE06 relaxation in our DFT code (193 atoms): 317 s on 32 vCPUs (AMD EPYC).", "HSE06 single point with a search for lower states in our DFT code (193 atoms): 48 s on one H200.", "HSE06 relaxation of a reaction's end in our DFT code, 2 runs (196 atoms): 397 to 598 s each on 32 vCPUs (Intel Xeon).", "HSE06 elastic band in our DFT code (196 atoms): 3,465 s on 32 vCPUs (AMD EPYC).", "HSE06 single point with a search for lower states in our DFT code, 3 runs (196 atoms): 839 to 955 s each on 32 vCPUs (AMD EPYC, Intel Xeon).", "HISS single point with a search for lower states in our DFT code, 3 runs (196 atoms): 804 to 1,460 s each on 32 vCPUs (AMD EPYC, AMD EPYC 9755).", "HISS single point with a search for lower states in our DFT code (193 atoms): 60 s on one H200.", "RPBE single point with a search for lower states in our DFT code, 4 runs (193 to 196 atoms): 148 to 169 s each on 16 vCPUs (AMD EPYC, Intel Xeon).", "r²SCAN+rVV10 single point with a search for lower states in our DFT code, 4 runs (193 to 196 atoms): 139 to 278 s each on 16 vCPUs (AMD EPYC, Intel Xeon).", "r²SCAN displacements of hydrogen in our DFT code, 3 runs (196 atoms): 443 to 1,277 s each on 16 vCPUs (AMD EPYC, Intel Xeon)."]}